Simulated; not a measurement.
{"title": "On bare α-MoO₃(010), GeF₄ hands one F to one Mo atom, while the rest of it bonds to an O atom", "sort": "barrier of a ligand's transfer to an oxide", "process": "A model of a step in thermal atomic layer etching. Materials and reagents are varied systematically, so this pair needn't be a known or workable etch.", "equation": "O* + GeF₄ → O–GeF₃* + F*", "notation": "A star marks what is bound to the surface. Each gas is the one written molecule, though some would condense or form dimers, as those of Al and Ga do strongly.", "surface": "bare α-MoO₃(010). The reacting atom is one of the top Mo atoms, chosen for its low coordination. It starts with 6 O as neighbours. Only paths that hand the ligand to that atom were searched.", "series": [{"series": "On oxides, GeF₄ hands one F to a metal atom, while the rest of it bonds to an O atom", "what_changes": "the surface", "here": "bare α-MoO₃(010)"}, {"series": "On bare α-MoO₃(010), a reagent hands one F to one Mo atom, while the rest of it bonds to an O atom", "what_changes": "the reagent", "here": "GeF₄"}, {"series": "On bare α-MoO₃(010), MF₄ hands one F to one Mo atom, while the rest of it bonds to an O atom", "what_changes": "the central atom M", "here": "Ge"}], "method": {"slab": "The slab was cut from the bulk crystal, with one double layer of octahedra, of which the lower Mo and two in three of their O are held. For this record DFT relaxed all but the 27 held atoms of the slab's 72 (Mo₁₈O₅₄), in a periodic cell of 11.04 by 11.71 Å at 90° (1.29 nm²) that is 22.5 Å high.", "dft": "Plane-wave PAW DFT, with a cutoff of 570 eV (around which the plane waves fade out), the Γ point alone, Gaussian smearing of 0.02 eV and a dipole correction. Each gas is one molecule in a box, at the same cutoff. Structures were converged on r²SCAN+rVV10's own forces, to 0.03 eV/Å unless a doubt says otherwise, by our optimiser, in which a learned potential only chooses the next point. Each energy is then a single point with a search for lower electronic states, magnetic ones included. The values in HSE06-D3(BJ), rev-vdW-DF2, RPBE and ωB97M-V are such single points on r²SCAN+rVV10's structures, and not those methods' own minima or saddles. RPBE has no dispersion term, so can put a state that dispersion binds, as it does a large adsorbed molecule, far too high.", "search": "Paths were searched with the potential PET-MAD (PET-MAD-S 1.6, learned from r²SCAN without spin), with D3(BJ) added. From 32 choices of reacting atoms it relaxed 276 poses with the bonds half made, tried to climb from 41 of them to saddles, and drove the bonds from 20 other starts, and found 12 paths, repeats included. The choices were of these sorts: Ge goes to a terminal O of the same Mo atom; Ge goes to a bridging O of the same Mo atom; Ge goes to a terminal O that isn't bonded to that Mo atom; Ge goes to a bridging O that isn't bonded to that Mo atom. 2 of the lowest paths were then tried in DFT. The record gives one that runs downhill from the gas if there is one, and otherwise the lowest, preferring those without side reactions. Each saddle has a negative curvature in DFT, and was followed down on both sides. A lower path, or another reaction altogether, may exist. Any barrier between the gas and the path's start wasn't searched for in DFT.", "zero_point_terms": "They are harmonic, from the vibrations of 12 atoms at and around the reacting bonds, with all the others held.", "warnings": "The optimiser's points go through the program's interface for dynamics, which can warn of a trajectory's energy whenever the search jumps to an unrelated structure. A real change of electronic state at a given structure shows against its single point, and is then listed as a doubt."}, "known_errors": ["This sort of step hasn't been checked against measurements on surfaces.", "A search with twice the effort and another seed led DFT to a highest saddle or a product over 0.1 eV lower in 8 of 28 repeated cases (by up to 1.19 eV), and to another sort of outcome in 3. On bare oxides alone, it found a lower one in 4 of 7. A finer k-mesh changed 14 cases' energies by 0.003 eV on average (0.4% of their mean size), and by at most 0.01.", "Molecules and crystals passed our check of the changes between like cases, against measured or tabulated enthalpies, which include the vibrations that these energies lack. r²SCAN+rVV10's mean errors, with their shares of the enthalpies' mean size, were 0.17 eV (5%) for 19 sublimations of halides, 0.10 eV (9%) for 13 gaseous dimers and adducts, 0.31 eV (33%) for 9 gas reactions that each exchange two to four F for Cl (half of it from InF₃ alone) and 0.33 eV (35%) for 4 reactions that form gaseous acetylacetonates. In the first two groups its values mostly lie above the enthalpies. On r²SCAN+rVV10's structures the four shares were 4, 8, 50 and 52% in HSE06-D3(BJ); 11, 10, 39 and 46% in rev-vdW-DF2; 43, 42, 41 and 53% in RPBE; 4, 5, 35 and 24% in ωB97M-V.", "Energies are electronic ones, extrapolated to no smearing, with no zero-point, thermal or entropy terms and no spin–orbit coupling. They hold for this slab and coverage, and the slab's size wasn't varied for this case.", "Products in which the halogen has also taken the site of one of the surface's O weren't sought, so the series leave out the few that turned up. "], "doubts": ["The face's indices are those of the setting Pbnm. The slab is one sheet, which is too thin for a step that removes Mo."], "reacting_bonds": {"site_and_mechanism": "Ge goes to a terminal O of the same Mo atom", "bonds_to_form": ["F76–Mo55", "Ge73–O64"], "bonds_to_break": ["Ge73–F76"], "bonds_free_to_break_or_stay": ["O64–Mo55"]}, "outcome": "One saddle was found on the path.", "values": [{"quantity": "barrier", "definition": "The energy of the saddle less that of the path's start.", "eV": {"r²SCAN+rVV10": 0.73, "HSE06-D3(BJ)": 0.93, "rev-vdW-DF2": 0.78, "RPBE": 1.11, "ωB97M-V": 0.92}, "agreement": "The slab's 4 methods with dispersion span 0.20 eV, or 27% of r²SCAN+rVV10's value.", "zero_point_term_to_add_eV": {"r²SCAN+rVV10": 0.01}}, {"quantity": "saddle's energy from the gas", "definition": "The energy of the saddle less that of the reactants apart. It's negative where the saddle lies below the gas's level.", "eV": {"r²SCAN+rVV10": 0.31, "HSE06-D3(BJ)": 0.64, "rev-vdW-DF2": 0.56, "RPBE": 1.47, "ωB97M-V": 0.55}, "agreement": "The slab's 4 methods with dispersion agree on the sign, and span 0.33 eV, or 106% of r²SCAN+rVV10's value. RPBE, without dispersion, has the same sign as r²SCAN+rVV10.", "zero_point_term_to_add_eV": {"r²SCAN+rVV10": 0.03}}, {"quantity": "reverse barrier", "definition": "The energy of the saddle less that of the path's end.", "eV": {"r²SCAN+rVV10": 0.13, "HSE06-D3(BJ)": 0.15, "rev-vdW-DF2": 0.14, "RPBE": 0.11, "ωB97M-V": 0.13}, "agreement": "The slab's 4 methods with dispersion span 0.02 eV, or 15% of r²SCAN+rVV10's value.", "zero_point_term_to_add_eV": {"r²SCAN+rVV10": -0.01}}, {"quantity": "largest rise", "definition": "Each method's own largest rise from one state to a later one, between the reactants and the products, among the states that it calculated. In r²SCAN+rVV10 it's from the path's start to the saddle.", "eV": {"r²SCAN+rVV10": 0.73, "HSE06-D3(BJ)": 0.93, "rev-vdW-DF2": 0.78, "RPBE": 1.47, "ωB97M-V": 0.92}, "agreement": "The slab's 4 methods with dispersion span 0.20 eV, or 27% of r²SCAN+rVV10's value.", "zero_point_term_to_add_eV": {"r²SCAN+rVV10": 0.01}}, {"quantity": "adsorption energy", "definition": "The energy of the path's start less that of the reactants apart. It's negative where the gas binds, before it reacts. Only places near the reacting sites were searched.", "eV": {"r²SCAN+rVV10": -0.41, "HSE06-D3(BJ)": -0.29, "rev-vdW-DF2": -0.22, "RPBE": 0.36, "ωB97M-V": -0.36}, "agreement": "The slab's 4 methods with dispersion agree on the sign, and span 0.19 eV, or 46% of r²SCAN+rVV10's value. RPBE, without dispersion, has the opposite sign to r²SCAN+rVV10.", "zero_point_term_to_add_eV": {"r²SCAN+rVV10": 0.02}}, {"quantity": "reaction energy", "definition": "The energy of the path's end less that of the reactants apart. It's negative where the step releases energy. The product is the minimum in which this path ends, and may not be the lowest.", "eV": {"r²SCAN+rVV10": 0.19, "HSE06-D3(BJ)": 0.49, "rev-vdW-DF2": 0.43, "RPBE": 1.36, "ωB97M-V": 0.42}, "agreement": "The slab's 4 methods with dispersion agree on the sign, and span 0.30 eV, or 158% of r²SCAN+rVV10's value. RPBE, without dispersion, has the same sign as r²SCAN+rVV10.", "zero_point_term_to_add_eV": {"r²SCAN+rVV10": 0.04}}], "rate_constants": {"about": "log₁₀ of rates in s⁻¹ over one saddle at one site, by harmonic transition-state theory. Each takes its method's energies, and r²SCAN+rVV10's quantum vibrations of the atoms that the zero-point terms cover, with those under 50 cm⁻¹ raised to that. The spread is that of the methods with dispersion. It isn't the whole error, since tunnelling, other paths, anharmonic motion and the other atoms' entropy are left out. None is given where a barrier is too low for the theory, or from a molecule that the method binds by under 3kT. They haven't been checked against measurements, and aren't rates of growth or etching.", "tables": [{"of": "From the gas over the saddle. It's for a free site and an ideal gas at 1 Torr, and holds while adsorbed molecules mostly desorb again. None is given where they would mostly fill the site.", "rates": [{"celsius": 150, "log10_per_second": {"r²SCAN+rVV10": -3.9, "HSE06-D3(BJ)": -7.8, "rev-vdW-DF2": -6.8, "RPBE": -17.7, "ωB97M-V": -6.7}, "spread_in_decades": 3.9}, {"celsius": 250, "log10_per_second": {"r²SCAN+rVV10": -3.0, "HSE06-D3(BJ)": -6.1, "rev-vdW-DF2": -5.4, "RPBE": -14.2, "ωB97M-V": -5.3}, "spread_in_decades": 3.1}, {"celsius": 350, "log10_per_second": {"r²SCAN+rVV10": -2.4, "HSE06-D3(BJ)": -5.0, "rev-vdW-DF2": -4.4, "RPBE": -11.8, "ωB97M-V": -4.3}, "spread_in_decades": 2.6}]}, {"of": "From the path's start over the saddle. The molecule can desorb instead, so this doesn't rank gases by how readily they react.", "rates": [{"celsius": 150, "log10_per_second": {"r²SCAN+rVV10": 2.9, "HSE06-D3(BJ)": 0.5, "rev-vdW-DF2": 2.3, "RPBE": null, "ωB97M-V": 0.7}, "spread_in_decades": 2.4}, {"celsius": 250, "log10_per_second": {"r²SCAN+rVV10": 4.6, "HSE06-D3(BJ)": 2.6, "rev-vdW-DF2": 4.1, "RPBE": null, "ωB97M-V": 2.7}, "spread_in_decades": 2.0}, {"celsius": 350, "log10_per_second": {"r²SCAN+rVV10": 5.7, "HSE06-D3(BJ)": 4.0, "rev-vdW-DF2": 5.3, "RPBE": null, "ωB97M-V": 4.1}, "spread_in_decades": 1.7}]}, {"of": "Backwards from the path's end over the saddle.", "rates": [{"celsius": 150, "log10_per_second": {"r²SCAN+rVV10": 10.8, "HSE06-D3(BJ)": 10.6, "rev-vdW-DF2": 10.7, "RPBE": 11.0, "ωB97M-V": 10.7}, "spread_in_decades": 0.2}, {"celsius": 250, "log10_per_second": {"r²SCAN+rVV10": 11.1, "HSE06-D3(BJ)": 10.9, "rev-vdW-DF2": 11.0, "RPBE": 11.2, "ωB97M-V": 11.0}, "spread_in_decades": 0.2}, {"celsius": 350, "log10_per_second": {"r²SCAN+rVV10": 11.3, "HSE06-D3(BJ)": 11.1, "rev-vdW-DF2": 11.2, "RPBE": 11.4, "ωB97M-V": 11.2}, "spread_in_decades": 0.2}]}]}, "notes": ["HSE06-D3(BJ)'s values are less sure, since the program warned of the surface before the step, the path's start, the saddle and the path's end (dispersion reference change).", "D3's coefficients for Mo switch near these structures, by a step of about 0.15 eV for each such atom, so HSE06-D3(BJ)'s values, and any that build on them, are less sure."], "states": {"about": "All of these are r²SCAN+rVV10's, unless a key names another method. An atom's number is its place in the cell, and a bonded neighbour is any atom within about 1.3 times the sum of the covalent radii, which at a saddle can be a mere contact. Energies count from the surface before the step, with any arriving gas far away. An imaginary wavenumber is from DFT's curvature along a direction that the optimiser's model gave, so its size is a lower limit. A slab's gap and edges are those of the whole thin slab at its k-points, surface states and underside included, so they aren't the material's own. Where a molecule has no bound empty level, its LUMO is a state of its box. The dipole is the whole cell's, and is positive where its positive end is on top.", "in_order": [{"state": "the surface before the step", "is": "a minimum", "lengths_Å": {"O64–Mo55": 1.67}, "bonded_neighbours_Å": {"Mo55": "O64 1.67, O46 1.75, O37 1.93, O43 1.94, O48 2.18, O28 2.40", "O64": "Mo55 1.67"}, "bader_charges_e": {"Mo55": 2.8, "O64": -0.71}, "gap_eV": {"r²SCAN+rVV10": 2.68, "HSE06-D3(BJ)": 3.66}, "band_edges_from_the_vacuum_eV": {"r²SCAN+rVV10": {"highest_filled": -9.24, "lowest_empty": -6.57}, "HSE06-D3(BJ)": {"highest_filled": -9.99, "lowest_empty": -6.33}}, "dipole_e_Å": 0.03}, {"state": "the arriving gas", "is": "a molecule of GeF₄", "lengths_Å": {"Ge73–F76": 1.69}, "bonded_neighbours_Å": {"Ge73": "F77 1.69, F75 1.69, F74 1.69, F76 1.69", "F76": "Ge73 1.69"}, "bader_charges_e": {"Ge73": 2.73, "F76": -0.68}, "homo_lumo_gap_eV": {"r²SCAN+rVV10": 8.29, "HSE06-D3(BJ)": 9.85}}, {"state": "the path's start", "is": "a minimum", "energy_eV": -0.41, "lengths_Å": {"F76–Mo55": 3.43, "Ge73–O64": 2.86, "Ge73–F76": 1.7, "O64–Mo55": 1.67}, "bonded_neighbours_Å": {"Mo55": "O64 1.67, O46 1.75, O37 1.93, O43 1.93, O48 2.18, O28 2.38", "O64": "Mo55 1.67", "Ge73": "F75 1.69, F74 1.69, F77 1.69, F76 1.70", "F76": "Ge73 1.70"}, "bader_charges_e": {"Mo55": 2.81, "O64": -0.73, "Ge73": 2.73, "F76": -0.7, "sum over the atoms from the gas": -0.02}, "gap_eV": {"r²SCAN+rVV10": 2.68, "HSE06-D3(BJ)": 3.66}, "dipole_e_Å": -0.06}, {"state": "the saddle", "is": "a saddle", "energy_eV": 0.31, "lengths_Å": {"F76–Mo55": 2.22, "Ge73–O64": 1.92, "Ge73–F76": 1.89, "O64–Mo55": 1.78}, "angles_deg": {"Ge73–F76–Mo55": 99, "O64–Mo55–F76": 69, "F76–Ge73–O64": 74, "Mo55–O64–Ge73": 115}, "imaginary_wavenumber_per_cm": 61, "bonded_neighbours_Å": {"Mo55": "O46 1.72, O64 1.78, O37 1.89, O43 2.00, O48 2.18, O28 2.35, F76 2.22", "O64": "Mo55 1.78, Ge73 1.92", "Ge73": "F75 1.70, F77 1.70, F74 1.70, F76 1.89, O64 1.92", "F76": "Ge73 1.89, Mo55 2.22"}, "bader_charges_e": {"Mo55": 2.86, "O64": -0.96, "Ge73": 2.71, "F76": -0.72, "sum over the atoms from the gas": -0.07}, "gap_eV": {"r²SCAN+rVV10": 2.64, "HSE06-D3(BJ)": 3.62}, "dipole_e_Å": -0.3}, {"state": "the path's end", "is": "a minimum", "energy_eV": 0.19, "lengths_Å": {"F76–Mo55": 1.98, "Ge73–O64": 1.77, "Ge73–F76": 2.33, "O64–Mo55": 1.87}, "bonded_neighbours_Å": {"Mo55": "O46 1.71, O64 1.87, O37 1.91, O43 2.04, O48 2.15, O28 2.34, F76 1.98", "O64": "Ge73 1.77, Mo55 1.87", "Ge73": "F75 1.69, F77 1.70, F74 1.70, F76 2.33, O64 1.77", "F76": "Mo55 1.98, Ge73 2.33"}, "bader_charges_e": {"Mo55": 2.9, "O64": -1.05, "Ge73": 2.68, "F76": -0.66, "sum over the atoms from the gas": -0.04}, "gap_eV": {"r²SCAN+rVV10": 2.62, "HSE06-D3(BJ)": 3.61}, "dipole_e_Å": -0.14}]}, "structures": {"about": "Positions in Å of the reacting groups and the atoms that hold them, with the vacuum along +z. The minima and saddles are r²SCAN+rVV10's. The slab is periodic in its plane, so two bonded atoms may be printed a cell apart.", "the path's start": "O28 0.91 0.00 8.19; O37 2.75 -0.01 10.04; O43 -0.93 -0.01 10.04; O46 0.91 2.01 10.40; O48 0.92 -1.90 10.27; Mo55 0.91 0.27 10.56; O64 0.92 0.01 12.21; Ge73 1.25 2.11 14.13; F74 1.44 0.75 15.11; F75 1.42 3.48 15.09; F76 2.50 2.10 12.98; F77 -0.31 2.09 13.47", "the saddle": "O28 0.92 0.00 8.23; O37 2.75 -0.06 10.02; O43 -0.91 -0.01 9.96; O46 0.82 1.98 10.22; O48 0.91 -1.86 10.28; Mo55 0.97 0.30 10.56; O64 0.37 -0.04 12.21; Ge73 1.62 0.28 13.63; F74 2.48 -1.18 13.45; F75 2.55 1.36 14.56; F76 2.31 1.17 12.11; F77 0.33 0.09 14.73", "the path's end": "O28 0.92 0.01 8.25; O37 2.77 -0.06 9.94; O43 -0.92 0.00 9.95; O46 0.82 1.94 10.24; O48 0.94 -1.86 10.28; Mo55 1.01 0.27 10.58; O64 0.13 -0.16 12.18; Ge73 1.07 -0.38 13.67; F74 2.39 -1.42 13.42; F75 1.43 1.00 14.57; F76 2.23 0.81 12.04; F77 -0.01 -1.27 14.64"}, "run_times": ["search for a molecule's low forms with the learned potential OrbMol-v2 (5 atoms): 12 s on 8 vCPUs (AMD EPYC).", "search for the step's paths with the learned potential PET-MAD and D3(BJ) (77 atoms): 4,070 s on 16 vCPUs (Intel Xeon).", "r²SCAN+rVV10 relaxation, with the learned potential PET-MAD choosing the steps, 10 runs (72 to 77 atoms): 46 to 386 s each on 16 vCPUs (AMD EPYC, Intel Xeon).", "r²SCAN+rVV10 single point, with a search for lower electronic states, 13 runs (72 to 77 atoms): 61 to 147 s each on 16 vCPUs (AMD EPYC, Intel Xeon).", "r²SCAN+rVV10 relaxation of a molecule in the DFT code, with the learned potential PET-MAD choosing the steps (5 atoms): 19 s on 8 vCPUs (AMD EPYC).", "r²SCAN+rVV10 single point of a molecule in the DFT code, with a search for lower electronic states (5 atoms): 18 s on 8 vCPUs (AMD EPYC).", "r²SCAN+rVV10 search for saddles and their ends in the DFT code, with the learned potential PET-MAD choosing the steps (77 atoms): 3,600 s on 16 vCPUs (Intel Xeon).", "search for the lowest product with the learned potential PET-MAD and D3(BJ) (77 atoms): 575 s on 16 vCPUs (AMD EPYC).", "rev-vdW-DF2 single point of a molecule in the DFT code, with a search for lower electronic states (5 atoms): 17 s on 8 vCPUs (AMD EPYC).", "RPBE single point of a molecule in the DFT code, with a search for lower electronic states (5 atoms): 12 s on 8 vCPUs (Intel Xeon).", "HSE06-D3(BJ) single point of a molecule in the DFT code, with a search for lower electronic states (5 atoms): 23 s on 8 vCPUs (AMD EPYC).", "ωB97M-V single point of a molecule in the DFT code, with a search for lower electronic states (5 atoms): 62 s on 8 vCPUs (AMD EPYC).", "rev-vdW-DF2 single point, with a search for lower electronic states (72 atoms): 43 s on 16 vCPUs (AMD EPYC).", "RPBE single point, with a search for lower electronic states (72 atoms): 26 s on 16 vCPUs (AMD EPYC).", "HSE06-D3(BJ) single point, with a search for lower electronic states (72 atoms): 15 s on one H200.", "ωB97M-V single point, with a search for lower electronic states (72 atoms): 29 s on one H100.", "rev-vdW-DF2 single points on 3 structures in the DFT code, with a search for lower electronic states (77 atoms): 136 s on 16 vCPUs (Intel Xeon).", "RPBE single points on 3 structures in the DFT code, with a search for lower electronic states (77 atoms): 150 s on 16 vCPUs (Intel Xeon).", "HSE06-D3(BJ) single points on 3 structures in the DFT code, with a search for lower electronic states (77 atoms): 45 s on one H100.", "ωB97M-V single points on 3 structures in the DFT code, with a search for lower electronic states (77 atoms): 75 s on one H100.", "r²SCAN+rVV10 force constants by finite differences in the DFT code, 4 runs (72 to 77 atoms): 285 to 735 s each on 16 vCPUs (AMD EPYC, Intel Xeon).", "r²SCAN+rVV10 force constants by finite differences in the DFT code (5 atoms): 146 s on 8 vCPUs (Intel Xeon)."]}